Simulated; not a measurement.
{"formula": "Yb(OH)3", "space_group": "R-3", "property": "Bader charges", "method": {"name": "r²SCAN, with Bader's analysis of the density", "program": "our DFT code", "known_error": "In our tests on over 100 crystals, our DFT code's and VASP's mean charges of an element differed by 0.01 e in the median, and by about 0.3 e at most, in perchlorates, where our DFT code's match a calculation with all the electrons."}, "notes": ["A Bader charge is not an oxidation state: in a salt it's usually smaller, and in an alloy it also counts how the atoms share the space.", "Our own script averages the atoms' charges, and gives any maximum of the density on a bond between two like atoms of a non-metal or metalloid to those atoms.", "The values leave out spin–orbit coupling.", "The remaining notes are on the crystal's structure and ground state.", "r²SCAN binds trivalent Yb too weakly, by about 0.6 eV for each Yb atom beyond its usual error, and divalent YbCl₂ by 0.4, in our tests against measurement. It also puts Yb's filled 4f levels too high, which narrows the gap of a compound of divalent Yb or closes it.", "Beside the open 4f shell of trivalent Ce, Eu or Yb, the gap in r²SCAN usually opens at the 4f levels, and was 4 to 8 times too narrow in our tests on five oxides.", "With spin–orbit coupling a gap in r²SCAN is usually too narrow, so it needn't be nearer the real one than the gap without.", "r²SCAN can choose the wrong magnetic order, or give one to a crystal that really has none."], "caution": "The crystal's structure or ground state is in some doubt; see the notes after the results.", "structure": {"cell": {"a": 11.577, "c": 7.13}, "sites": [["Yb", "3a", 0, 0, 0], ["Yb", "9e", 0.5, 0, 0], ["O", "18f", 0.0035, 0.1669, 0.1658], ["O", "18f", 0.0505, 0.2666, 0.6026], ["H", "18f", 0.0364, 0.7939, 0.9155], ["H", "18f", 0.092, 0.2274, 0.6814]], "relaxed_in": "r²SCAN", "starting_structure": "a guess, made by putting other elements into another crystal's structure, and relaxing or resizing it with learned potentials"}, "values": {"mean_charges_e": {"Yb": 2.23, "O": -1.35, "H": 0.6}, "mean_basin_volumes_Å3": {"Yb": 12.5, "O": 16.6, "H": 1.8}}, "ground_state": {"method": "r²SCAN", "program": "our DFT code", "energy_above_hull_meV_per_atom": 0, "magnetic_order": "ferromagnetic", "kind_of_order_is_decided_in_this_method": false}, "notes_on_the_results": {"notes": ["The remaining notes are on the crystal's structure and ground state.", "Learned potentials relaxed some other structures of this formula and put them higher, and DFT didn't calculate them, so one may still be lower.", "The magnetic order is undecided, since the lowest states are too close to rank with confidence.", "The gap depends on the order: in r²SCAN and on the same k-points, another state, with opposed spins and no net moment, has a gap that is 0.06 eV wider."]}, "run_times": {"this_property": ["Our DFT code, r²SCAN single point with Bader charges (28 atoms, 162 k-points, spin-polarised): 3.4 min on 16 vCPUs (Intel Xeon)."]}}